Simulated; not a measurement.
{"formula": "LiDyO2", "space_group": "P2_1/c", "property": "band gap", "method": {"name": "HSE06, without phonons or spin–orbit coupling", "program": "our DFT code"}, "notes": ["Real 4f levels can lie within the gap, and absorb light below it.", "The remaining notes are on the crystal's structure and ground state.", "A real form can lie above another if it is made at high pressure or temperature. DFT can also misrank two forms, as r²SCAN puts rutile above anatase, and hcp Co above bcc.", "Dy is calculated as trivalent, with its 4f electrons held in the core, so their moment and levels are left out. Its PAW file is pslibrary's, regenerated with an added f projector that was set by agreement with VASP."], "caution": "The crystal's structure or ground state is in some doubt; see the notes after the results.", "values": {"band_gap_eV": 5.61, "gap_type": "direct", "valence_top_at": "Γ", "conduction_bottom_at": "Γ", "least_direct_gap_eV": 5.61}, "structure": {"cell": {"a": 6.207, "b": 6.085, "c": 6.314, "beta": 119.75}, "sites": [["Li", "4e", 0.2018, 0.1594, 0.4251], ["Dy", "4e", 0.2696, 0.6321, 0.526], ["O", "4e", 0.0491, 0.6068, 0.7365], ["O", "4e", 0.4834, 0.1784, 0.1436]], "relaxed_in": "r²SCAN", "starting_structure": "a calculated one from the Materials Project"}, "ground_state": {"method": "r²SCAN", "program": "our DFT code", "energy_above_hull_meV_per_atom": 13, "band_gap_eV": 4.65, "magnetic_order_without_4f_moments": "none"}, "notes_on_the_results": {"notes": ["The remaining notes are on the crystal's structure and ground state.", "The crystal lies 13 meV per atom above another structure of this formula, one from the Materials Project in space group Pnma."], "on_the_method": {"known_error": "In our tests on crystals other than halides to which it gave 4 to 6 eV, HSE06 missed 14 measured band gaps by 0.4 eV on average, nearly always too narrow, and 28 edges of absorption by as much, either way."}}, "run_times": {"this_property": ["Our DFT code, HSE06 single point with band energies (16 atoms, 3×3×3 k-mesh, bands at 8 k-points): 98 s on 16 vCPUs (AMD EPYC)."]}}